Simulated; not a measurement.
{"formula": "Sc2AsO2", "space_group": "I4/mmm", "property": "relaxed structure and formation energy", "method": {"name": "r²SCAN", "program": "dft", "known_error": "On oxides and halides in our tests, it missed measured formation enthalpies by 0.07 eV per atom and volumes by 1% on average. Its competing phases and elements may have used any of our builds. Put on one zero, their energies agreed within 0.13 meV per atom in nine of ten, but about one magnetic run in fifty ended in another state."}, "notes": ["A learned potential took the relaxation's first steps, and DFT finished it. No distortion of lower symmetry was looked for, except any that an order of spins or orbitals brings, so the crystal may be unstable against one.", "The hull is built from a list of measured and predicted phases of these elements, in the same method. Most of those were relaxed by a learned potential and then loosely by DFT, which in a few left the potential's cell as it was.", "In our tests the cohesive energies of 22 transition metals missed by 0.4 eV per atom on average, and a compound carries its elements' errors in proportion.", "The states at the Fermi level are averaged over about 0.1 eV.", "The formation energy is relative to hcp Sc (ferromagnetic in r²SCAN, unlike the real metal; the moments lower that metal by about 40 meV per Sc atom), black As (not its usual form) and O₂ molecules.", "Our list of phases has no other structure of this formula, so none was compared."], "structure": {"cell": {"a": 3.551, "c": 12.034}, "sites": [["As", "2a", 0, 0, 0], ["Sc", "4e", 0, 0, 0.3358], ["O", "4d", 0, 0.5, 0.25]], "relaxed_in": "r²SCAN", "before_relaxation": {"source": "a guess, made by putting other elements into a structure that a learned potential had relaxed, and scaling its cell", "space_group": "I4/mmm", "cell": {"a": 3.561, "c": 12.397}, "sites": [["As", "2a", 0, 0, 0], ["Sc", "4e", 0, 0, 0.3261], ["O", "4d", 0, 0.5, 0.25]]}}, "values": {"formation_energy_eV_per_atom": -2.803, "energy_above_hull_meV_per_atom": 193, "cohesive_energy_eV_per_atom": 6.12, "band_gap_eV": 0.0, "states_at_fermi_level_per_eV_per_atom": 0.13, "unenhanced_sommerfeld_coefficient_mJ_per_K2_per_mol_of_atoms": 0.3, "density_g_per_cm3": 4.31, "volume_Å3_per_atom": 15.18, "magnetic_order": "none", "dimensions_of_bonding": 3, "is_polar": false, "nearest_neighbours_Å": {"Sc–O": 2.05, "Sc–As": 3.2}, "neighbours": {"As": "8 Sc at 3.20 Å", "Sc": "4 O at 2.05 Å and 4 As at 3.20 Å [ScO₄As₄ square antiprism]", "O": "4 Sc at 2.05 Å"}, "shortest_distances_of_other_pairs_Å": {"Sc–Sc": 3.25}, "lowest_mixture_of_other_formulas": [{"formula": "Sc2O3", "space_group": "Ia-3", "share_of_atoms": 0.667, "formation_energy_eV_per_atom": -3.857, "structure_is_from": "the Materials Project"}, {"formula": "ScAs", "space_group": "Fm-3m", "share_of_atoms": 0.267, "formation_energy_eV_per_atom": -1.593, "structure_is_from": "the Materials Project"}, {"formula": "As", "share_of_atoms": 0.067}], "energy_above_that_mixture_meV_per_atom": 193}, "notes_on_the_results": {"notes": ["Through its 4 As and 4 O, Sc shares faces with 5 Sc, edges with 8 Sc, and corners with 8 Sc.", "No lower state came from starting with parallel spins."]}, "run_times": {"relaxation_and_ground_state": ["The learned potential PET-MAD, first guess at the structure, which DFT may not use (5 atoms): 13 s on 4 vCPUs (AMD EPYC).", "r²SCAN single point, 5 runs (5 atoms): from 6 s (400 k-points, light settings) to 7 s (400 k-points, spin-polarised, light settings) on 4 vCPUs (AMD EPYC), summing to 34 s.", "r²SCAN relaxation (5 atoms, 512 k-points, 6 steps): 10 s on 4 vCPUs (AMD EPYC).", "r²SCAN single point with band energies (5 atoms, 576 k-points, bands at 256 k-points): 9 s on 4 vCPUs (AMD EPYC).", "Together these used 4.4 vCPU-minutes."]}}